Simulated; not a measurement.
{"formula": "MgSiN2", "space_group": "Pna2_1", "property": "Raman spectrum", "method": {"name": "harmonic modes at Γ, from force constants, Born charges and Raman tensors by perturbation theory in r²SCAN, with Placzek's formula for a powder's areas at 532 nm and 300 K, off resonance", "program": "The DFT code, with our own scripts for the modes, their symmetries and their areas", "known_error": "In our tests on 40 insulators, half of 110 measured Raman lines were met within 1.4%, and nine in ten within 7%; the line of largest area was the one that is measured strongest in 8 of 10 crystals (whose spectra we took from memory), and no efficiency was set against a measured one."}, "notes": ["Strongest means of largest area. Widths aren't calculated, and a narrow line may stand taller.", "Stability away from Γ wasn't calculated.", "The remaining notes are on the crystal's structure and ground state.", "The gap in r²SCAN is typically 20 to 30% too narrow, by our tests."], "caution": "The crystal's structure or ground state is in some doubt; see the notes after the results.", "structure": {"cell": {"a": 5.271, "b": 6.454, "c": 4.985}, "sites": [["Mg", "4a", 0.0846, 0.1228, 0], ["Si", "4a", 0.0701, 0.6255, 0.0124], ["N", "4a", 0.0484, 0.5953, 0.3594], ["N", "4a", 0.1094, 0.1557, 0.423]], "relaxed_in": "r²SCAN", "starting_structure": "a calculated one from the Materials Project"}, "values": {"lines_allowed_by_symmetry": 45, "strongest_line_cm-1": 626, "strongest_line_percent_of_area": 17, "strongest_line_efficiency_1e-9_per_cm_per_sr": 12, "total_efficiency_1e-9_per_cm_per_sr": 71, "lines": [{"frequency_cm-1": 223, "symmetry": "A2", "area_percent_of_strongest": 4, "kinetic_energy_and_motion": "Mg 43%, N 34%, Si 23%"}, {"frequency_cm-1": 297, "symmetry": "A1", "area_percent_of_strongest": 59, "kinetic_energy_and_motion": "Mg 38%, N 33%, Si 29%"}, {"frequency_cm-1": 332, "symmetry": "A1", "area_percent_of_strongest": 51, "kinetic_energy_and_motion": "Mg 67%, Si 20%"}, {"frequency_cm-1": 354, "symmetry": "A1", "area_percent_of_strongest": 36, "kinetic_energy_and_motion": "Mg 55%, Si 33%"}, {"frequency_cm-1": 523, "symmetry": "A1", "area_percent_of_strongest": 41, "kinetic_energy_and_motion": "N 72%, Mg 19%"}, {"frequency_cm-1": 626, "symmetry": "A1", "area_percent_of_strongest": 100, "kinetic_energy_and_motion": "N 97%"}, {"frequency_cm-1": 713, "symmetry": "A1", "area_percent_of_strongest": 33, "kinetic_energy_and_motion": "Si 51%, N 49%; stretches Si–N"}, {"frequency_cm-1": 759, "symmetry": "A2", "area_percent_of_strongest": 25, "kinetic_energy_and_motion": "N 61%, Si 38%; stretches Si–N"}, {"frequency_cm-1": 838, "symmetry": "A1", "area_percent_of_strongest": 39, "kinetic_energy_and_motion": "N 79%, Si 21%; stretches Si–N"}, {"frequency_cm-1": 968, "symmetry": "B1", "area_percent_of_strongest": 3, "kinetic_energy_and_motion": "N 81%, Si 19%; stretches Si–N"}], "other_lines_cm-1": [227, 228, 248, 292, 306, 318, 324, 361, 365, 402, 407, 413, 444, 448, 470, 504, 519, 526, 536, 544, 570, 586, 602, 637], "optical_modes_by_where_symmetry_allows_them": {"Raman": "12A2", "Raman and infrared": "11A1 + 11B1 + 11B2"}, "mean_electronic_permittivity": 4.08}, "ground_state": {"method": "r²SCAN", "program": "dft", "energy_above_hull_meV_per_atom": 0, "magnetic_order": "none"}, "notes_on_the_results": {"notes": ["Of the 45 lines, 10 are described in full, and 11 of the highest aren't listed at all. What is described has about 65% of the area, and takes in the 8 strongest.", "Polar modes are given at their transverse frequencies, with only the Raman area that is scattered near those. Their longitudinal and oblique waves scatter at other frequencies, up to 1036 cm⁻¹, and are left out of the lines, the total and the shares.", "The remaining notes are on the crystal's structure and ground state.", "Learned potentials relaxed some other structures of this formula and put them higher, and DFT didn't calculate them, so one may still be lower."]}, "run_times": {"this_property": ["r²SCAN DFPT Γ-point phonons, permittivity and Born charges with their ground state (16 atoms, 72 k-points, 288-point k-mesh for the field's response in a reduced basis): 4.5 min on 16 vCPUs (AMD EPYC).", "r²SCAN DFPT Raman tensors and χ⁽²⁾ with their ground state (16 atoms, 36 k-points, 288-point k-mesh for the field's response in a reduced basis): 13 min on 16 vCPUs (AMD EPYC).", "Together these used 4.6 vCPU-hours."]}}